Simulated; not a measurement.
{"formula": "Ba2BiAlS5", "space_group": "Pnma", "property": "orbital make-up of the electronic states", "method": {"name": "r²SCAN+rVV10, with Löwdin's projections of the states", "program": "our DFT code", "known_error": "In our tests on 61 crystals, our DFT code and VASP agreed within 0.05 eV on a centre and 1 point on a share nine times in ten, but another choice of orbitals often changes a share by 10 to 60% of itself, and typically moves a centre by 0.1 eV, or by 0.3 for an early metal's d and 0.7 for a metal's p."}, "notes": ["Our DFT code projects the states on free atoms' orbitals, made orthogonal by Löwdin's method, and our own script averages over energy, so counts and shares are approximate.", "A shell's centre is the mean energy of the middle 80% of its filled states, over all its element's atoms, and its marks are the means around their 10% and 90% points. Its count includes its share of the bonds, so a formally empty shell has one too.", "Energies are from the valence-band top, and states are counted down to −17 eV. A shell may have gaps between its marks, so its centre is a mean and needn't be a level. Weight in a distant band can pull a mark far out, and the centre too.", "The shares of the highest filled and the lowest empty state are means over any states that are degenerate with them. Those within 0.3 eV can differ, since a flatter band nearby can outweigh that state.", "The rest of the states lies in shells that aren't named, such as most elements' outer s, or in no orbital, as between the atoms. Most metals' empty p shells aren't projected on, so their neighbours' counts and shares take in part of that weight.", "The empty d shell of Ba is projected on for the shares, and not for the counts.", "The d shell of Ba is wide enough to take in part of the neighbours' states, so its weight in the filled states can be too high.", "These states are calculated without spin–orbit coupling, which would split Ba 5p and Bi 6p.", "The remaining notes are on the crystal's structure and ground state.", "Without spin–orbit coupling, the gap in r²SCAN+rVV10 of a compound of Pb, Bi or Po can be far wider than the real one, as it is in PbTe and Bi₂Te₃.", "With spin–orbit coupling a gap in r²SCAN+rVV10 is usually too narrow, so it needn't be nearer the real one than the gap without."], "caution": "The crystal's structure or ground state is in some doubt; see the notes after the results.", "structure": {"cell": {"a": 12.151, "b": 8.916, "c": 8.901}, "sites": [["Ba", "8d", 0.1774, 0.0094, 0.114], ["Bi", "4c", 0.4842, 0.25, 0.9595], ["Al", "4c", 0.4054, 0.25, 0.3246], ["S", "4c", 0.0046, 0.25, 0.9695], ["S", "4c", 0.2265, 0.25, 0.3781], ["S", "4c", 0.2859, 0.25, 0.869], ["S", "8d", 0.0549, 0.5506, 0.6768]], "relaxed_in": "r²SCAN+rVV10", "starting_structure": "a guess, made by putting other elements into another crystal's structure, and relaxing or resizing it with learned potentials"}, "values": {"filled_shells": {"Ba 5p": {"electrons_per_atom": 6.0, "centre_eV": -11.66, "lower_mark_eV": -12.4, "upper_mark_eV": -10.8}, "Bi 6s": {"electrons_per_atom": 1.9, "centre_eV": -9.57, "lower_mark_eV": -13.3, "upper_mark_eV": -3.2}, "Bi 6p": {"electrons_per_atom": 2.2, "centre_eV": null, "lower_mark_eV": null, "upper_mark_eV": -1.2}, "Al 3p": {"electrons_per_atom": 1.8, "centre_eV": null, "lower_mark_eV": null, "upper_mark_eV": -1.7}, "S 3p": {"electrons_per_atom": 5.0, "centre_eV": -1.47, "lower_mark_eV": -3.7, "upper_mark_eV": -0.4}}, "shares_within_0.3_eV_of_the_valence_band_top_percent": {"S 3p": 85, "Bi 6p": 4, "Bi 6s": 4, "Ba 5d": 3, "Al 3p": 1, "the rest": 4}, "shares_within_0.3_eV_of_the_conduction_band_bottom_percent": {"Bi 6p": 48, "S 3p": 16, "Ba 5d": 14, "Al 3p": 3, "Bi 6s": 2, "the rest": 17}, "shares_of_the_highest_filled_state_percent": {"S 3p": 83, "Bi 6p": 6, "Bi 6s": 5, "Ba 5d": 3, "the rest": 3}, "shares_of_the_lowest_empty_state_percent": {"Bi 6p": 46, "Ba 5d": 20, "S 3p": 14, "Bi 6s": 2, "Al 3p": 2, "the rest": 15}}, "ground_state": {"method": "r²SCAN+rVV10", "program": "our DFT code", "energy_above_hull_meV_per_atom": 0, "magnetic_order": "none"}, "notes_on_the_results": {"notes": ["Part of Bi 6p lies far down, among the s bands, which pull its lower mark down to −11.4 eV, and can pull its centre too, which comes out at −3.70 eV, so neither is given as a value.", "Part of Al 3p lies far down, among the s bands, which pull its lower mark down to −12.5 eV, and can pull its centre too, which comes out at −6.44 eV, so neither is given as a value.", "The highest energy at which Ba 5p holds most of the states is −11.32 eV, with no empty range between that and the next filled states.", "The remaining notes are on the crystal's structure and ground state.", "The ground state's band edges weren't searched for again with spin–orbit coupling, so its gap with that may be too wide."]}, "run_times": {"this_property": ["Our DFT code, r²SCAN+rVV10 single point with density of states, 2 runs (36 atoms, 3×3×3 k-mesh, 245-point k-mesh for the density of states): 1.8 to 1.9 min each on 16 vCPUs (AMD EPYC).", "Of these, the runs added for the analysis of the shells (methods run: r²SCAN+rVV10) used 30 vCPU-minutes.", "Of these, the runs added for the analysis of the band edges (methods run: r²SCAN+rVV10) used 29 vCPU-minutes.", "A calculation may also rest on runs that weren't added for it."]}}